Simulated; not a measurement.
{"material": "Ba₀.₅Pb₀.₅ZrO₃/Ba₀.₅Pb₀.₅Hf₀.₇₅Ge₀.₂₅O₃ on Ba₀.₅Pb₀.₅Hf₀.₇₅Ge₀.₂₅O₃(001)", "family": "junctions of perovskite oxides", "design": {"substrate": "Ba0.5Pb0.5Hf0.75Ge0.25O3", "face": "001", "first": "Ba0.5Pb0.5ZrO3", "second": "Ba0.5Pb0.5Hf0.75Ge0.25O3"}, "junction": "Ba₀.₅Pb₀.₅ZrO₃/Ba₀.₅Pb₀.₅Hf₀.₇₅Ge₀.₂₅O₃ on Ba₀.₅Pb₀.₅Hf₀.₇₅Ge₀.₂₅O₃(001)", "structure": "perovskite", "substrate": "Ba₀.₅Pb₀.₅Hf₀.₇₅Ge₀.₂₅O₃", "face": "(001)", "method": {"program": "dft", "version": "0.2.0 for most permittivities and relaxations of superlattices", "settings": "PAW at 520 eV. Each layer is relaxed in r²SCAN as a strained bulk crystal. Its band edges are those of a dielectric-dependent hybrid, which is PBE0 with its share of exact exchange set once to the inverse of the layer's electronic permittivity in r²SCAN. r²SCAN adds the shifts from a finer k-mesh and from spin–orbit coupling. The potentials at the atoms of an r²SCAN superlattice line up the two layers, whose middles are held while the interfaces relax, and the barriers are the mean of its two interfaces'."}, "check_against_measurements": {"summary": "The barrier for holes was compared with five measured junctions (Schafranek et al., 2011; Treske et al., 2015; Baniecki et al., 2017; Kim et al., 2019; Hoffmann et al., 2026), which are too few for a verdict. Two of the five are photoemission values that their authors think 0.3 and 0.4 eV too small, and two more junctions were left out since laboratories disagree. Its mean error was 0.58 eV in a value, more than the measured values' mean size of 0.34 eV, and 0.43 eV in a change between two junctions, which beats predicting no change (0.73 eV) only through one of the five. Two barriers calculated as 1.1 eV were measured as 0.16 and 0.30 eV, and one calculated as −0.54 eV as 0.15 eV. HSE06, which hadn't been chosen beforehand, did better on the same five, with 0.37 eV in a value and 0.16 eV in a change. The barrier for electrons did worse than predicting no change, with a mean error of 1.2 eV on six junctions, whose values were derived from valence offsets and gaps, or from tunnelling fits that their authors call underestimates (Kim et al., 2017 and 2019; Cho et al., 2021). Alloys and the gaps are unchecked.", "properties": {"barrier for holes": {"bar": "missed, with too few cases, an error in a change of 0.43 eV, against a bar of 0.35 and 0.73 for predicting no change, and an error in a value of 0.58 eV, against a bar of 0.17", "least_change_taken_as_resolved": "0.75 eV"}}, "failed": {"barrier for electrons": "an error in a change of 0.83 eV, against a bar of 0.13 and 0.27 for predicting no change"}}, "warnings": "An alloy is one small ordered cell, the interfaces are undoped, and the atoms don't vibrate. Whether a layer could be grown, or would relax its strain, separate or take another structure, is untested. Each bulk layer keeps a centre of inversion, so a ferroelectric is calculated unpolarised. The superlattice's free planes can polarise. In five junctions with a titanate, barring their moves in the plane changed the r²SCAN line-up by up to 0.05 eV. Relaxed in the DFT code's r²SCAN, eleven alloys' lattice constants lay from 0.1% below to 0.8% above the interpolated ones, so an alloy's strains can be out by that much. Two B cations in equal amounts are in rock-salt order, whose gap may be far from a random alloy's. The layers share an AO plane at one interface and a BO₂ plane at the other, and the barriers are the mean of the two. Those planes leave no charge even where the cations' valences differ, so any electron gas is left out.", "definitions": "The barrier for electrons is the second layer's conduction edge less the first's, and that for holes is the first's valence edge less the second's. Of the four methods, the last is the result, and the only one that the check against measurements speaks of. The substrate only sets the lattice in the plane. Strain is positive under tension, against a lattice that in an alloy is interpolated linearly between calculated ones.", "barriers_from_the_first_layer_into_the_second_eV": {"r²SCAN": {"electrons": 0.513, "holes": 0.238}, "HSE06": {"electrons": 0.388, "holes": 0.269}, "dielectric-dependent hybrid": {"electrons": 0.417, "holes": 0.283}, "that hybrid with spin–orbit coupling": {"electrons": -0.064, "holes": 0.283}}, "calculated_alignment": "between straddling and staggered, as one barrier is under 0.1 eV", "layers": [{"material": "Ba₀.₅Pb₀.₅ZrO₃", "is_an_ordered_model_of_an_alloy": true, "strains_along_the_cell_vectors_in_the_plane_percent": [-2.19, -2.19], "principal_strains_in_the_plane_percent": [-2.19, -2.19], "strain_along_the_growth_percent": 2.2, "mean_bonds_A": {"Zr–O": 2.096}, "mean_B_O_B_angles_degrees": {"in the plane": 160.4, "across the plane": 165.4}, "electronic_permittivity_r2scan": 5.16, "share_of_exact_exchange": 0.194, "orbitals_of_the_edges_r2scan": {"valence": {"O 2p": 0.771, "Pb 6s": 0.221}, "conduction": {"O 2p": 0.017, "Zr 4d": 0.952, "Pb 6p": 0.027}}, "gap_eV": {"r²SCAN": 3.266, "HSE06": 3.996, "dielectric-dependent hybrid": 4.279, "that hybrid with spin–orbit coupling": 4.165}, "structure_before_relaxing_A": {"symbols": ["O", "O", "O", "O", "O", "O", "O", "O", "O", "O", "O", "O", "Zr", "Zr", "Zr", "Zr", "Ba", "Pb", "Ba", "Pb"], "cell": [[5.767, 0.0, 0.0], [0.0, 5.767, 0.0], [0.0, 0.0, 8.450424]], "positions": [[1.297575, 1.585925, -0.21124], [4.181075, 1.297575, 0.21124], [1.585925, 4.469425, -0.21124], [4.469425, 4.181075, 0.21124], [0.288378, 0.0, 2.112606], [2.595122, 2.8835, 2.112606], [1.297575, 1.585925, 4.436452], [4.181075, 1.297575, 4.013971], [1.585925, 4.469425, 4.436452], [4.469425, 4.181075, 4.013971], [-0.288378, 0.0, 6.337818], [3.171878, 2.8835, 6.337818], [0.0, 0.0, 0.0], [2.8835, 2.8835, 0.0], [0.0, 0.0, 4.225212], [2.8835, 2.8835, 4.225212], [2.8835, 0.0, 2.112606], [0.0, 2.8835, 2.112606], [2.8835, 0.0, 6.337818], [0.0, 2.8835, 6.337818]]}, "structure_after_relaxing_A": {"symbols": ["O", "O", "O", "O", "O", "O", "O", "O", "O", "O", "O", "O", "Zr", "Zr", "Zr", "Zr", "Ba", "Pb", "Ba", "Pb"], "cell": [[5.767, 0.0, 0.0], [0.0, 5.767, 0.0], [0.0, 0.0, 8.522638]], "positions": [[1.225118, 1.65838, 8.28599], [4.100465, 1.216961, -9e-05], [1.666535, 4.550039, 8.522728], [4.541882, 4.10862, 0.236648], [0.12715, 0.240877, 2.130659], [2.642767, 2.756229, 2.130659], [1.225118, 1.65838, 4.497967], [4.100465, 1.216961, 4.261409], [1.666535, 4.550039, 4.261229], [4.541882, 4.10862, 4.024671], [5.63985, -0.240877, 6.391978], [3.124233, 3.010771, 6.391978], [-0.0, -0.0, -0.0], [2.8835, 2.8835, -0.0], [-0.0, -0.0, 4.261319], [2.8835, 2.8835, 4.261319], [2.943314, -0.05978, 2.130659], [0.125264, 2.758302, 2.130659], [2.823686, 0.05978, 6.391978], [-0.125264, 3.008698, 6.391978]]}}, {"material": "Ba₀.₅Pb₀.₅Hf₀.₇₅Ge₀.₂₅O₃", "is_an_ordered_model_of_an_alloy": true, "strains_along_the_cell_vectors_in_the_plane_percent": [0.0, 0.0], "principal_strains_in_the_plane_percent": [0.0, 0.0], "strain_along_the_growth_percent": 0.64, "mean_bonds_A": {"Hf–O": 2.082, "Ge–O": 1.95}, "mean_B_O_B_angles_degrees": {"in the plane": 172.0, "across the plane": 176.9}, "electronic_permittivity_r2scan": 4.99, "share_of_exact_exchange": 0.2, "orbitals_of_the_edges_r2scan": {"valence": {"O 2p": 0.775, "Pb 6s": 0.21, "Pb 6p": 0.01}, "conduction": {"O 2s": 0.112, "O 2p": 0.112, "Hf 5s": 0.007, "Hf 6s": 0.009, "Hf 5d": 0.071, "Ge 4p": 0.012, "Ba 5s": 0.007, "Ba 6s": 0.051, "Pb 6p": 0.62}}, "gap_eV": {"r²SCAN": 4.017, "HSE06": 4.652, "dielectric-dependent hybrid": 4.979, "that hybrid with spin–orbit coupling": 4.385}, "structure_before_relaxing_A": {"symbols": ["O", "O", "O", "O", "O", "O", "O", "O", "O", "O", "O", "O", "Hf", "Hf", "Hf", "Ge", "Ba", "Pb", "Ba", "Pb"], "cell": [[5.767, 0.0, 0.0], [0.0, 5.767, 0.0], [0.0, 0.0, 8.156]], "positions": [[1.297575, 1.585925, -0.203894], [4.181075, 1.297575, 0.203894], [1.585925, 4.469425, -0.203894], [4.469425, 4.181075, 0.203894], [0.288358, 0.0, 2.039], [2.595142, 2.8835, 2.039], [1.297575, 1.585925, 4.281894], [4.181075, 1.297575, 3.874106], [1.585925, 4.469425, 4.281894], [4.469425, 4.181075, 3.874106], [-0.288358, 0.0, 6.117], [3.171858, 2.8835, 6.117], [0.0, 0.0, 0.0], [2.8835, 2.8835, 0.0], [0.0, 0.0, 4.078], [2.8835, 2.8835, 4.078], [2.8835, 0.0, 2.039], [0.0, 2.8835, 2.039], [2.8835, 0.0, 6.117], [0.0, 2.8835, 6.117]]}, "structure_after_relaxing_A": {"symbols": ["O", "O", "O", "O", "O", "O", "O", "O", "O", "O", "O", "O", "Hf", "Hf", "Hf", "Ge", "Ba", "Pb", "Ba", "Pb"], "cell": [[5.767, 0.0, 0.0], [0.0, 5.767, 0.0], [-0.054554, -0.002294, 8.207962]], "positions": [[1.223084, 1.612698, 8.253523], [4.137561, 1.263408, -0.000854], [1.574886, 4.501298, 8.208816], [4.489362, 4.152009, -0.045561], [-0.009896, -0.01296, 2.069816], [2.774851, 2.901392, 2.16257], [1.485423, 1.490133, 4.077472], [4.264508, 1.528371, 4.09599], [1.447938, 4.236335, 4.111972], [4.227024, 4.274574, 4.13049], [5.722342, 0.010666, 6.138146], [2.937596, 2.863314, 6.045392], [-0.0, 0.0, -0.0], [2.8835, 2.8835, 0.0], [-0.027277, -0.001147, 4.103981], [2.856223, 2.882353, 4.103981], [2.89368, -0.002725, 2.096457], [0.209521, 2.854564, 2.146781], [2.818766, 0.000431, 6.111505], [-0.264075, 2.910143, 6.061181]]}}], "superlattice": {"thicknesses_A": {"Ba₀.₅Pb₀.₅Hf₀.₇₅Ge₀.₂₅O₃": 22.6, "Ba₀.₅Pb₀.₅ZrO₃": 27.7}, "atoms_held": [1, 3, 6, 8, 11, 14, 17, 20, 23, 26, 29, 31, 34, 36, 39, 42, 45, 48, 51, 53, 56, 59, 63, 66, 70, 73, 76, 79, 82, 85, 89, 92, 95, 98, 102, 105, 108, 111, 115, 118], "structure_before_relaxing_A": {"symbols": ["O", "O", "O", "O", "O", "O", "O", "O", "O", "O", "O", "O", "O", "O", "O", "O", "O", "O", "O", "O", "O", "O", "O", "O", "O", "O", "O", "O", "O", "O", "O", "O", "O", "Hf", "Hf", "Hf", "Hf", "Hf", "Hf", "Hf", "Hf", "Ge", "Ge", "Ge", "Ba", "Ba", "Ba", "Pb", "Pb", "Pb", "Ba", "Ba", "Pb", "Pb", "Pb", "O", "O", "O", "O", "O", "O", "O", "O", "O", "O", "O", "O", "O", "O", "O", "O", "O", "O", "O", "O", "O", "O", "O", "O", "O", "O", "O", "O", "O", "O", "O", "O", "O", "O", "O", "O", "O", "O", "O", "Zr", "Zr", "Zr", "Zr", "Zr", "Zr", "Zr", "Zr", "Zr", "Zr", "Zr", "Zr", "Zr", "Ba", "Ba", "Ba", "Pb", "Pb", "Pb", "Ba", "Ba", "Ba", "Ba", "Pb", "Pb", "Pb"], "cell": [[5.767, 0.0, 0.0], [0.0, 5.767, 0.0], [-0.150024, -0.006308, 50.270469]], "positions": [[1.277638, 1.614992, 0.045561], [1.223084, 1.612698, 8.253523], [1.16853, 1.610404, 16.461485], [4.083007, 1.261114, 8.207108], [4.028453, 1.25882, 16.41507], [1.62944, 4.503592, 0.000854], [1.574886, 4.501298, 8.208816], [1.520332, 4.499004, 16.416778], [4.434808, 4.149715, 8.162401], [4.380254, 4.147421, 16.370363], [5.757104, 5.75404, 2.069816], [5.70255, 5.751746, 10.277778], [5.647996, 5.749452, 18.48574], [2.774851, 2.901392, 2.16257], [2.720297, 2.899098, 10.370532], [2.665743, 2.896804, 18.578494], [1.485423, 1.490133, 4.077472], [1.430869, 1.487839, 12.285434], [1.376315, 1.485545, 20.493396], [4.264508, 1.528371, 4.09599], [4.209954, 1.526077, 12.303952], [4.1554, 1.523783, 20.511914], [1.447938, 4.236335, 4.111972], [1.393384, 4.234041, 12.319934], [1.33883, 4.231747, 20.527896], [4.227024, 4.274574, 4.13049], [4.17247, 4.27228, 12.338452], [4.117916, 4.269986, 20.546414], [5.722342, 0.010666, 6.138146], [5.667788, 0.008372, 14.346108], [2.937596, 2.863314, 6.045392], [2.883042, 2.86102, 14.253354], [2.828488, 2.858726, 22.461316], [-0.0, -0.0, 0.0], [5.712446, 5.764706, 8.207962], [5.657892, 5.762412, 16.415924], [2.828946, 2.881206, 8.207962], [2.774392, 2.878912, 16.415924], [5.739723, 5.765853, 4.103981], [5.685169, 5.763559, 12.311943], [5.630615, 5.761265, 20.519905], [2.856223, 2.882353, 4.103981], [2.801669, 2.880059, 12.311943], [2.747115, 2.877765, 20.519905], [2.89368, 5.764275, 2.096457], [2.839126, 5.761981, 10.304419], [2.784572, 5.759687, 18.512381], [0.209521, 2.854564, 2.146781], [0.154967, 2.85227, 10.354743], [0.100413, 2.849976, 18.562705], [2.818766, 0.000431, 6.111505], [2.764212, 5.765137, 14.319467], [5.502925, 2.910143, 6.061181], [5.448371, 2.907849, 14.269143], [5.393817, 2.905555, 22.477105], [1.075094, 1.652072, 24.465907], [1.075094, 1.652072, 32.988545], [1.075094, 1.652072, 41.511183], [3.950442, 1.210652, 24.702465], [3.950442, 1.210652, 33.225103], [3.950442, 1.210652, 41.747741], [3.950441, 1.210652, 50.270379], [1.516511, 4.54373, 24.702645], [1.516512, 4.54373, 33.225283], [1.516512, 4.54373, 41.747921], [4.391859, 4.102312, 24.939203], [4.391859, 4.102312, 33.461841], [4.391859, 4.102312, 41.984479], [4.541882, 4.10862, 0.236648], [-0.022873, 0.234569, 26.833214], [-0.022873, 0.234569, 35.355852], [-0.022873, 0.234569, 43.87849], [2.492744, 2.74992, 26.833214], [2.492744, 2.74992, 35.355852], [2.492744, 2.74992, 43.87849], [1.075094, 1.652072, 29.200522], [1.075094, 1.652072, 37.72316], [1.075094, 1.652072, 46.245798], [3.950441, 1.210652, 28.963964], [3.950442, 1.210652, 37.486602], [3.950442, 1.210652, 46.00924], [1.516512, 4.54373, 28.963784], [1.516512, 4.54373, 37.486422], [1.516512, 4.54373, 46.00906], [4.391859, 4.102312, 28.727226], [4.391859, 4.102312, 37.249864], [4.391859, 4.102312, 45.772502], [5.489826, 5.519815, 22.571895], [5.489826, 5.519815, 31.094533], [5.489826, 5.519815, 39.617171], [5.489826, 5.519815, 48.139809], [2.97421, 3.004463, 31.094533], [2.97421, 3.004463, 39.617171], [2.974209, 3.004463, 48.139809], [5.616977, 5.760692, 24.702555], [5.616977, 5.760692, 33.225193], [5.616977, 5.760692, 41.747831], [2.733476, 2.877192, 24.702555], [2.733476, 2.877192, 33.225193], [2.733476, 2.877192, 41.747831], [2.8835, 2.8835, 0.0], [5.616977, 5.760692, 28.963874], [5.616977, 5.760692, 37.486512], [5.616977, 5.760692, 46.00915], [2.733476, 2.877192, 28.963874], [2.733476, 2.877192, 37.486512], [2.733476, 2.877192, 46.00915], [2.793291, 5.700912, 26.833214], [2.793291, 5.700912, 35.355852], [2.79329, 5.700912, 43.87849], [-0.024759, 2.751994, 26.833214], [-0.024759, 2.751994, 35.355852], [-0.024759, 2.751994, 43.87849], [2.673662, 0.053472, 22.571895], [2.673662, 0.053472, 31.094533], [2.673662, 0.053472, 39.617171], [2.673662, 0.053472, 48.139809], [5.491713, 3.002389, 31.094533], [5.491712, 3.002389, 39.617171], [5.491712, 3.002389, 48.139809]]}, "structure_after_relaxing_A": {"symbols": ["O", "O", "O", "O", "O", "O", "O", "O", "O", "O", "O", "O", "O", "O", "O", "O", "O", "O", "O", "O", "O", "O", "O", "O", "O", "O", "O", "O", "O", "O", "O", "O", "O", "Hf", "Hf", "Hf", "Hf", "Hf", "Hf", "Hf", "Hf", "Ge", "Ge", "Ge", "Ba", "Ba", "Ba", "Pb", "Pb", "Pb", "Ba", "Ba", "Pb", "Pb", "Pb", "O", "O", "O", "O", "O", "O", "O", "O", "O", "O", "O", "O", "O", "O", "O", "O", "O", "O", "O", "O", "O", "O", "O", "O", "O", "O", "O", "O", "O", "O", "O", "O", "O", "O", "O", "O", "O", "O", "O", "Zr", "Zr", "Zr", "Zr", "Zr", "Zr", "Zr", "Zr", "Zr", "Zr", "Zr", "Zr", "Zr", "Ba", "Ba", "Ba", "Pb", "Pb", "Pb", "Ba", "Ba", "Ba", "Ba", "Pb", "Pb", "Pb"], "cell": [[5.767, 0.0, 0.0], [0.0, 5.767, 0.0], [-0.150024, -0.006308, 50.270469]], "positions": [[1.287095, 1.550348, -0.125032], [1.223084, 1.612698, 8.253523], [1.216536, 1.553823, 16.453183], [4.083007, 1.261114, 8.207108], [4.047794, 1.263957, 16.419682], [1.62082, 4.51608, -0.008983], [1.574886, 4.501298, 8.208816], [1.527751, 4.496251, 16.409393], [4.434808, 4.149715, 8.162401], [4.410356, 4.111615, 16.391637], [5.734636, 5.65296, 2.057846], [5.70255, 5.751746, 10.277778], [5.618375, 5.620498, 18.500076], [2.942117, 2.883971, 2.193246], [2.720297, 2.899098, 10.370532], [2.87527, 2.897633, 18.579437], [1.516901, 1.476722, 4.114573], [1.430869, 1.487839, 12.285434], [1.398428, 1.478174, 20.531433], [4.265439, 1.499505, 4.114913], [4.209954, 1.526077, 12.303952], [4.158029, 1.508105, 20.54347], [1.481541, 4.256, 4.111765], [1.393384, 4.234041, 12.319934], [1.354982, 4.227462, 20.523321], [4.283938, 4.235688, 4.100023], [4.17247, 4.27228, 12.338452], [4.144548, 4.263668, 20.513662], [5.715757, -0.112967, 6.128804], [5.667788, 0.008372, 14.346108], [2.941454, 2.891935, 6.045357], [2.883042, 2.86102, 14.253354], [2.676733, 2.906579, 22.458573], [-0.044086, 0.020942, -0.039141], [5.712446, 5.764706, 8.207962], [5.655177, 5.783177, 16.416042], [2.828946, 2.881206, 8.207962], [2.73187, 2.878965, 16.421313], [5.764032, 5.869997, 4.098214], [5.685169, 5.763559, 12.311943], [5.641624, 5.83921, 20.540745], [2.807076, 2.898781, 4.114547], [2.801669, 2.880059, 12.311943], [2.774753, 2.904073, 20.522194], [2.838429, 5.784773, 2.101514], [2.839126, 5.761981, 10.304419], [2.734177, 5.79418, 18.517348], [-0.252953, 3.087851, 2.171467], [0.154967, 2.85227, 10.354743], [-0.323146, 3.071621, 18.567426], [2.832293, 0.011515, 6.113076], [2.764212, 5.765137, 14.319467], [5.517591, 3.065261, 6.051822], [5.448371, 2.907849, 14.269143], [5.894423, 2.997488, 22.469751], [1.059945, 1.713177, 24.567992], [1.075094, 1.652072, 32.988545], [1.069336, 1.64829, 41.523497], [3.957321, 1.19701, 24.646341], [3.950442, 1.210652, 33.225103], [3.941535, 1.206786, 41.748327], [3.959263, 1.219452, 50.270277], [1.540583, 4.540507, 24.658073], [1.516512, 4.54373, 33.225283], [1.510762, 4.542849, 41.745209], [4.378653, 4.151068, 24.8245], [4.391859, 4.102312, 33.461841], [4.38797, 4.096319, 41.980147], [4.540517, 4.073487, 0.079213], [-0.011132, 0.235069, 26.818192], [-0.022873, 0.234569, 35.355852], [-0.051168, 0.214337, 43.878003], [2.547592, 2.768315, 26.789049], [2.492744, 2.74992, 35.355852], [2.491824, 2.75891, 43.880089], [1.090402, 1.664652, 29.152931], [1.075094, 1.652072, 37.72316], [1.066443, 1.630409, 46.204047], [3.963863, 1.207401, 28.956207], [3.950442, 1.210652, 37.486602], [3.929342, 1.199072, 46.011377], [1.536962, 4.54616, 28.939223], [1.516512, 4.54373, 37.486422], [1.502619, 4.539497, 46.0051], [4.403134, 4.117552, 28.75145], [4.391859, 4.102312, 37.249864], [4.384877, 4.078998, 45.824023], [5.654501, 5.642201, 22.579852], [5.513638, 5.529238, 31.087898], [5.489826, 5.519815, 39.617171], [5.481691, 5.523058, 48.140015], [2.977207, 2.997745, 31.084526], [2.97421, 3.004463, 39.617171], [2.927444, 2.973173, 48.155258], [5.670465, 5.764015, 24.697581], [5.616977, 5.760692, 33.225193], [5.607585, 5.757314, 41.745438], [2.809619, 2.863531, 24.64945], [2.733476, 2.877192, 33.225193], [2.726935, 2.876833, 41.748178], [2.81439, 2.890969, 0.019907], [5.637315, 5.760135, 28.95928], [5.616977, 5.760692, 37.486512], [5.598309, 5.760617, 46.000095], [2.767671, 2.880641, 28.949331], [2.733476, 2.877192, 37.486512], [2.700831, 2.867813, 46.011087], [2.833602, 5.691215, 26.812116], [2.793291, 5.700912, 35.355852], [2.774137, 5.701341, 43.879264], [0.087537, 2.718186, 26.772848], [-0.024759, 2.751994, 35.355852], [-0.04097, 2.749106, 43.890216], [2.789896, 0.002398, 22.534239], [2.685756, 0.052121, 31.085693], [2.673662, 0.053472, 39.617171], [2.643019, 0.050695, 48.141345], [5.50349, 3.004243, 31.072043], [5.491712, 3.002389, 39.617171], [5.38517, 3.049685, 48.171728]]}}, "run_times": ["r²SCAN relaxation of a strained layer in the DFT code, 4 runs (20 atoms): 39 to 154 s each on 16 vCPUs (AMD EPYC, Intel Xeon).", "r²SCAN bands and permittivity of a strained layer in the DFT code, 2 runs (20 atoms): 107 to 219 s each on 16 vCPUs (AMD EPYC, Intel Xeon).", "r²SCAN, HSE06, dielectric-dependent hybrid and spin–orbit levels of a strained layer in the DFT code, 2 runs (20 atoms): 237 to 238 s each on 16 vCPUs (AMD EPYC).", "r²SCAN relaxation of the superlattice (120 atoms): 532 s on 16 vCPUs (Intel Xeon)."]}